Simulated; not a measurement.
{"material": "amorphous Si₀.₈Y₀.₂O₁.₉ on GaN", "family": "amorphous insulators on GaN and silicon carbide", "design": {"channel": "GaN", "host": "Si", "guest": "Y", "share": 0.2, "nitrogen": 0}, "what": "one cell of amorphous Si₀.₈Y₀.₂O₁.₉", "formula": "Y8O76Si32", "method": "Quenched from the melt with the learned potential PET-MAD, which also gave the vibrations, and relaxed with its cell in r²SCAN (our DFT code). The gap with vibrations is from one snapshot, so its difference from the gap at rest is noisy. A gap is at Γ. It passes over one filled level for every 20 anions, and up to as many empty ones that are spread over fewer than ten atoms. The optical permittivity is from r²SCAN in VASP.", "check_against_measurements": {"summary": "Barriers for holes were compared with 18 photoemission values from three groups, mostly of simple oxides on GaN. A change of insulator within one group's values was 0.63 eV off, against 1.03 eV for predicting no change, but among the metal oxides alone it was hardly better than predicting no change. Barriers for electrons failed the same check (1.6 eV off, no better than no change), and oxynitrides, the interface's own dipole and the other properties are unchecked.", "properties": {"barrier for holes": {"bar": "missed, with an error in a change of 0.63 eV, where 0.5 was allowed and predicting no change gives 1.03", "least_change_taken_as_resolved": "0.65 eV"}}, "failed": {"barrier for electrons": "an error in a change of 1.63 eV, against a bar of 0.50 and 1.60 for predicting no change"}}, "known_limit": "Against 12 measured cases on GaN and SiC, ten of this method's conduction edges were within about 0.8 eV, as often high as low. MgO's was about 3 eV too low, and that of an oxide of Al and Ti 1.5 eV too high. So a change in the barrier for electrons between insulators was no better than predicting none.", "caveats": ["By our own rule, a cell is partly crystallised if its cations' strongest Bragg peak is over half a perfect crystal's. Glassy ones have 0.15 to 0.4 of it, and some lie between.", "The hybrid's gaps of these glasses can miss those of real films by about 2 eV either way. Silica's is 9.9 eV against a measured 8.9 (Afanas'ev and Stesmans, 2000), and MgO's barriers on GaN are 2.3 eV for holes and 0.1 for electrons, against a measured 1.2 and 2.8 (Supardan and colleagues, 2019)."], "quench_ps": 13.8, "partly_crystallised": false, "density_g_cm3": 2.65, "optical_permittivity_zz": 2.321, "gap_ev": {"r2scan": 5.172, "hse06": 6.202, "dielectric_dependent_pbe0": 8.725, "dielectric_dependent_pbe0_with_vibrations": 8.452}, "cations": {"Si": {"anions_around": 4.031, "median_bond_angstrom": 1.628}, "Y": {"anions_around": 6.0, "median_bond_angstrom": 2.273}}, "largest_force_left_ev_angstrom": 0.051, "structure_from_learned_potential": {"lattice_angstrom": [[12.088, 0.0, 0.0], [0.0, 12.088, 0.0], [0.0, 0.0, 12.088]], "sites_fractional": [["Si", 0.7719, 0.0524, 0.7771], ["O", 0.3813, 0.4079, 0.0747], ["O", 0.9714, 0.5044, 0.024], ["O", 0.4089, 0.8432, 0.4931], ["O", 0.2995, 0.4525, 0.8122], ["O", 0.7754, 0.5837, 0.8661], ["Si", 0.1934, 0.6176, 0.2655], ["Si", 0.1386, 0.3363, 0.4539], ["O", 0.9305, 0.4824, 0.6376], ["Y", 0.8367, 0.762, 0.7863], ["O", 0.5788, 0.4234, 0.1476], ["O", 0.767, 0.1571, 0.0666], ["Y", 0.4352, 0.3867, 0.8971], ["Y", 0.89, 0.4455, 0.8649], ["O", 0.9876, 0.9322, 0.0373], ["O", 0.7839, 0.3596, 0.4654], ["O", 0.7139, 0.2652, 0.2407], ["Y", 0.5891, 0.9233, 0.2366], ["O", 0.9982, 0.794, 0.7133], ["O", 0.2661, 0.0076, 0.4562], ["Si", 0.4595, 0.4898, 0.1518], ["Si", 0.6426, 0.6064, 0.8698], ["O", 0.8159, 0.8021, 0.9885], ["O", 0.498, 0.1007, 0.1575], ["Si", 0.6892, 0.3666, 0.5596], ["Si", 0.3839, 0.7284, 0.132], ["O", 0.042, 0.3823, 0.3772], ["O", 0.1909, 0.8066, 0.5273], ["O", 0.1614, 0.7948, 0.8622], ["O", 0.2547, 0.3839, 0.4017], ["O", 0.3358, 0.162, 0.3119], ["O", 0.9178, 0.1785, 0.2201], ["O", 0.1913, 0.6295, 0.4036], ["O", 0.1328, 0.383, 0.582], ["Si", 0.4592, 0.2827, 0.5787], ["Si", 0.4695, 0.7532, 0.577], ["O", 0.3976, 0.6443, 0.5739], ["O", 0.7503, 0.3141, 0.6669], ["O", 0.629, 0.9261, 0.0208], ["Si", 0.784, 0.4564, 0.3712], ["Si", 0.1087, 0.7209, 0.4688], ["O", 0.6253, 0.7148, 0.949], ["Y", 0.0099, 0.4451, 0.2131], ["O", 0.106, 0.2922, 0.1682], ["O", 0.4772, 0.8223, 0.6941], ["O", 0.0672, 0.6581, 0.235], ["Si", 0.5192, 0.1482, 0.7874], ["Si", 0.6676, 0.6269, 0.6177], ["O", 0.1055, 0.082, 0.1422], ["O", 0.3572, 0.8921, 0.8655], ["Si", 0.2599, 0.8405, 0.9405], ["Si", 0.8654, 0.2416, 0.6624], ["Si", 0.8505, 0.199, 0.9659], ["Y", 0.3642, 0.517, 0.4571], ["O", 0.6803, 0.7796, 0.1647], ["Si", 0.7845, 0.1562, 0.2046], ["O", 0.448, 0.8337, 0.1728], ["O", 0.0322, 0.7972, 0.3881], ["Si", 0.1067, 0.9573, 0.098], ["Si", 0.473, 0.14, 0.2847], ["Si", 0.2873, 0.1392, 0.4403], ["O", 0.2918, 0.6953, 0.2273], ["Si", 0.3983, 0.9191, 0.7423], ["O", 0.8383, 0.5621, 0.4392], ["O", 0.079, 0.4346, 0.7784], ["O", 0.459, 0.0374, 0.7487], ["O", 0.1613, 0.5633, 0.9386], ["O", 0.407, 0.4014, 0.5763], ["O", 0.8279, 0.1141, 0.6708], ["O", 0.8045, 0.6585, 0.621], ["O", 0.295, 0.9338, 0.6586], ["O", 0.508, 0.2736, 0.292], ["O", 0.9601, 0.2751, 0.5743], ["O", 0.4871, 0.1977, 0.9084], ["O", 0.9099, 0.8054, 0.1972], ["O", 0.584, 0.2912, 0.5263], ["Si", 0.6139, 0.3526, 0.2573], ["O", 0.0186, 0.6494, 0.5369], ["O", 0.7322, 0.0426, 0.2397], ["Y", 0.2841, 0.3406, 0.2283], ["Y", 0.5997, 0.0959, 0.0153], ["O", 0.6487, 0.1102, 0.8054], ["O", 0.4856, 0.2516, 0.7098], ["O", 0.9746, 0.2094, 0.0156], ["O", 0.1162, 0.8732, 0.2029], ["O", 0.5631, 0.5042, 0.8902], ["O", 0.8447, 0.0948, 0.8821], ["O", 0.942, 0.2995, 0.7609], ["O", 0.2086, 0.9398, 0.0152], ["O", 0.6298, 0.6569, 0.7423], ["O", 0.1688, 0.6259, 0.7307], ["O", 0.3825, 0.1856, 0.5248], ["O", 0.1692, 0.2018, 0.4511], ["O", 0.7675, 0.9224, 0.7661], ["Si", 0.9029, 0.5845, 0.5543], ["Si", 0.6798, 0.802, 0.0366], ["O", 0.6483, 0.4505, 0.3453], ["O", 0.4098, 0.481, 0.277], ["O", 0.5982, 0.7144, 0.5419], ["O", 0.0201, 0.7222, 0.0378], ["Si", 0.0395, 0.6066, 0.9742], ["O", 0.5192, 0.045, 0.3606], ["Si", 0.0867, 0.7222, 0.7781], ["Si", 0.0266, 0.1894, 0.1389], ["Si", 0.9262, 0.816, 0.0636], ["Si", 0.0213, 0.375, 0.6597], ["O", 0.4591, 0.6166, 0.1109], ["O", 0.1903, 0.4971, 0.2139], ["O", 0.9898, 0.6451, 0.8509], ["O", 0.8436, 0.4503, 0.2561], ["Si", 0.2903, 0.8985, 0.529], ["O", 0.656, 0.4969, 0.5862], ["O", 0.3119, 0.7467, 0.0186], ["Si", 0.1849, 0.5147, 0.8104], ["Si", 0.0282, 0.7873, 0.2564], ["O", 0.798, 0.3128, 0.928]]}, "structure_after_r2scan": {"lattice_angstrom": [[11.892, 0.136, 0.101], [0.136, 11.853, -0.261], [0.101, -0.261, 12.568]], "sites_fractional": [["Si", 0.78, 0.0482, 0.7812], ["O", 0.3851, 0.4052, 0.0818], ["O", 0.9763, 0.5071, 0.0304], ["O", 0.4063, 0.8433, 0.5029], ["O", 0.3044, 0.4392, 0.8082], ["O", 0.777, 0.5755, 0.8584], ["Si", 0.1942, 0.6267, 0.2615], ["Si", 0.1377, 0.3454, 0.4506], ["O", 0.933, 0.486, 0.6305], ["Y", 0.8355, 0.7529, 0.7906], ["O", 0.5835, 0.4251, 0.1566], ["O", 0.7635, 0.155, 0.068], ["Y", 0.4322, 0.3901, 0.9081], ["Y", 0.8963, 0.4398, 0.8777], ["O", 0.9878, 0.9382, 0.0508], ["O", 0.7869, 0.3518, 0.4584], ["O", 0.7055, 0.2579, 0.2452], ["Y", 0.5925, 0.9238, 0.2242], ["O", 0.9979, 0.7838, 0.7222], ["O", 0.2629, 0.008, 0.4573], ["Si", 0.4611, 0.4929, 0.1555], ["Si", 0.6423, 0.6031, 0.864], ["O", 0.823, 0.8008, 0.9909], ["O", 0.4971, 0.1089, 0.1551], ["Si", 0.6917, 0.3552, 0.5519], ["Si", 0.3837, 0.7325, 0.1215], ["O", 0.0411, 0.3948, 0.3779], ["O", 0.1811, 0.8172, 0.5308], ["O", 0.159, 0.7955, 0.8698], ["O", 0.2568, 0.3886, 0.3993], ["O", 0.3322, 0.1581, 0.312], ["O", 0.9161, 0.1837, 0.2158], ["O", 0.1956, 0.6477, 0.3928], ["O", 0.1318, 0.3899, 0.5761], ["Si", 0.4614, 0.2764, 0.5752], ["Si", 0.4596, 0.7485, 0.5817], ["O", 0.3826, 0.6426, 0.5723], ["O", 0.748, 0.2973, 0.6523], ["O", 0.6319, 0.9296, 0.0236], ["Si", 0.7811, 0.4533, 0.3748], ["Si", 0.104, 0.7316, 0.4644], ["O", 0.6303, 0.72, 0.9378], ["Y", 0.006, 0.4574, 0.219], ["O", 0.1035, 0.3013, 0.1676], ["O", 0.4624, 0.8142, 0.6986], ["O", 0.0613, 0.6628, 0.2388], ["Si", 0.5246, 0.1489, 0.7815], ["Si", 0.6655, 0.6208, 0.6207], ["O", 0.1136, 0.0882, 0.1492], ["O", 0.3452, 0.9056, 0.8627], ["Si", 0.2619, 0.8412, 0.9408], ["Si", 0.8699, 0.2337, 0.6611], ["Si", 0.8523, 0.1919, 0.9726], ["Y", 0.3774, 0.5108, 0.4558], ["O", 0.6781, 0.7708, 0.1509], ["Si", 0.7839, 0.1517, 0.201], ["O", 0.4439, 0.841, 0.1654], ["O", 0.0234, 0.8078, 0.3893], ["Si", 0.1086, 0.9587, 0.1094], ["Si", 0.4706, 0.1432, 0.2811], ["Si", 0.2849, 0.1396, 0.4367], ["O", 0.2815, 0.7038, 0.205], ["Si", 0.3896, 0.9231, 0.7432], ["O", 0.8351, 0.5603, 0.4427], ["O", 0.0813, 0.43, 0.7729], ["O", 0.4666, 0.0325, 0.7519], ["O", 0.1669, 0.5544, 0.9358], ["O", 0.4094, 0.3992, 0.575], ["O", 0.8443, 0.1035, 0.6813], ["O", 0.8013, 0.6595, 0.6216], ["O", 0.2901, 0.9475, 0.6596], ["O", 0.496, 0.2818, 0.2923], ["O", 0.9672, 0.2661, 0.5773], ["O", 0.4871, 0.2037, 0.8992], ["O", 0.9047, 0.8107, 0.1977], ["O", 0.5856, 0.2805, 0.5168], ["Si", 0.6092, 0.3545, 0.2623], ["O", 0.0171, 0.6544, 0.5279], ["O", 0.7431, 0.0325, 0.2311], ["Y", 0.2839, 0.3425, 0.23], ["Y", 0.5917, 0.1005, 0.0112], ["O", 0.6562, 0.1144, 0.8039], ["O", 0.4918, 0.242, 0.6981], ["O", 0.9781, 0.202, 0.0197], ["O", 0.1108, 0.8808, 0.2127], ["O", 0.5628, 0.5035, 0.8922], ["O", 0.8493, 0.0869, 0.8869], ["O", 0.935, 0.3066, 0.7547], ["O", 0.2118, 0.9335, 0.0285], ["O", 0.6258, 0.6481, 0.7425], ["O", 0.175, 0.6208, 0.7385], ["O", 0.3811, 0.1825, 0.519], ["O", 0.1655, 0.2073, 0.4451], ["O", 0.768, 0.9161, 0.7704], ["Si", 0.9035, 0.5862, 0.5514], ["Si", 0.6836, 0.8012, 0.0306], ["O", 0.6416, 0.4501, 0.3546], ["O", 0.4078, 0.4933, 0.275], ["O", 0.5906, 0.7049, 0.5501], ["O", 0.0307, 0.725, 0.0447], ["Si", 0.0462, 0.6059, 0.9788], ["O", 0.5252, 0.0489, 0.3486], ["Si", 0.0881, 0.7177, 0.7877], ["Si", 0.0278, 0.194, 0.1399], ["Si", 0.9289, 0.8185, 0.0697], ["Si", 0.0212, 0.377, 0.6552], ["O", 0.4629, 0.6168, 0.1085], ["O", 0.1908, 0.5002, 0.2157], ["O", 0.9931, 0.6433, 0.8624], ["O", 0.8361, 0.4476, 0.2601], ["Si", 0.2849, 0.905, 0.5345], ["O", 0.6576, 0.4883, 0.5857], ["O", 0.3278, 0.745, 0.0034], ["Si", 0.1889, 0.507, 0.8086], ["Si", 0.0206, 0.7958, 0.2618], ["O", 0.8022, 0.3085, 0.936]]}, "run_times": ["r²SCAN and HSE06 on the channel's crystal in our DFT code (4 atoms): 11 s on 16 vCPUs (Intel Xeon).", "melt, quench and vibrations of the glass with PET-MAD, 6 runs (116 atoms): 2,917 to 3,143 s each on 4 vCPUs (AMD EPYC).", "r²SCAN relaxation of the glass in our DFT code, 6 runs (116 atoms): 120 to 729 s each on 16 vCPUs (AMD EPYC, Intel Xeon).", "levels of the glass in our DFT code, once with HSE06 and twice with dielectric-dependent PBE0, 6 runs (116 atoms): 244 to 573 s each on 16 vCPUs (AMD EPYC, Intel Xeon).", "melt and quench of the insulator on the channel with PET-MAD, 10 runs (293 atoms): 871 to 1,643 s each on 16 vCPUs (AMD EPYC, Intel Xeon).", "r²SCAN relaxation of the stack in our DFT code, 10 runs (383 atoms): 288 to 1,454 s each on 16 vCPUs (AMD EPYC, Intel Xeon)."]}